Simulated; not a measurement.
{"formula": "Co2Ni3Pd", "space_group": "R-3m", "property": "magnetic ground state among collinear orders", "method": {"name": "r²SCAN", "program": "dft", "known_error": "On metals of V to Ni other than oxides and halides in our tests, it told rightly whether a magnet has a net moment or is an antiferromagnet in 82 of 96, made strong magnets' net moments 14% too large on average, and gave moments to 13 of 22 that have no magnetic order. Its competing phases and elements may have used any of our builds. Put on one zero, their energies agreed within 0.13 meV per atom in nine of ten, but about one magnetic run in fifty ended in another state."}, "notes": ["The moments are spins alone, and a site's is that within a sphere whose radius is about 0.4 of its atom's shortest bond.", "A label such as Co1 counts that element's sites, in the structure's order.", "Moments that are too large can reverse the polarisation's sign, as they do in iron.", "r²SCAN puts the magnetic metals Cr, Fe and Co too low in energy beside many of their compounds, so one that has been made can seem unstable, most of all where that element is among its competing phases.", "In our tests r²SCAN made most magnetic metals' net moments too large, a few by over half. A weak moment can be several times too large, and even a large one may not be real."], "caution": "Some of these results are doubtful; see the notes after them.", "structure": {"cell": {"a": 5.038, "c": 18.751}, "sites": [["Co", "3a", 0, 0, 0], ["Co", "9e", 0.5, 0, 0], ["Ni", "18h", 0.1642, 0.8358, 0.5591], ["Pd", "6c", 0, 0, 0.2199]], "relaxed_in": "r²SCAN", "starting_structure": "a calculated one from the Alexandria database"}, "values": {"magnetic_order": "ferromagnetic", "kind_of_order_is_decided_in_this_method": true, "net_moment_μB_per_formula_unit": 6.51, "magnetisation_T": 1.11, "site_moments_μB": {"Co1": 2.06, "Co2": 2.08, "Ni": 0.85, "Pd": 0.3}, "spin_polarisation_at_fermi_level_percent": -69, "list_of_orders": [{"order": "parallel spins", "energy_meV_per_magnetic_atom": 0}, {"order": "spins opposed in none of the Co2–Ni pairs at 2.48 Å, none of the Co1–Ni pairs at 2.50 Å and half of the Ni–Ni pairs at 2.64 Å", "energy_meV_per_magnetic_atom": 13.6}, {"order": "spins opposed in none of the Co2–Ni pairs at 2.48 Å, none of the Co1–Ni pairs at 2.50 Å and all of the Ni–Ni pairs at 2.64 Å", "energy_meV_per_magnetic_atom": 26}]}, "ground_state": {"method": "r²SCAN", "program": "dft", "energy_above_hull_meV_per_atom": 63}, "notes_on_the_results": {"notes": ["By their coarse meshes of k-points, the list's energies can be several meV off.", "The polarisation is averaged over about 0.1 eV, and is negative since it favours the minority spin.", "This is the lowest state found from 15 collinear starts. The list's distances and energies, per Co or Ni atom, are from rougher runs with fewer k-points, on the structure relaxed from parallel spins. With the two compared states relaxed and with the full k-points, the best other state of short period (spins opposed in none of the Co2–Ni pairs at 2.48 Å, none of Co1–Ni at 2.50 Å and all of Ni–Ni at 2.64 Å) lies 25 meV per Co or Ni atom higher. An order that turns over less often, as with two layers up and two down, or unevenly, as with one spin in four, lies closer to parallel spins, at +12.8 meV per Co or Ni atom with the full k-points, but isn't counted as the best other state. The list leaves out further states, from +90 up."]}}